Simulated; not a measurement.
{"formula": "As2Se3", "space_group": "C2/m", "property": "a dopant's or impurity's charge states, levels and formation energy", "of": {"defect": "Be on As's site", "site": ["As", "4i", 0.2954, 0, 0.8623]}, "series": ["Guests on As's site in As2Se3 (C2/m)", "Be on As's site in different crystals"], "results": {"r²SCAN+rVV10": {"method": {"name": "r²SCAN+rVV10 supercell at one k-point, searched from several starting structures in PBEsol, corrected for its size, and set against HSE06's band edges, with the energies of the states that are stable or nearly so from a larger supercell of 100 atoms at four k-points", "program": "VASP 6.6.1 for the supercells and the alignment of the band edges, and our DFT code for the host's permittivities, gap in HSE06 and competing phases, with our own scripts for the search, the relaxations and the size correction", "known_error": "As it's run here, 23 levels of single acceptors were 0.20 eV from measured ones on average, or 48% of their mean depth, and mostly too deep. It gave no value for 1 more, which may be the harder ones. For impurities of all sorts it missed our pass mark in Ge, since it lacked over a fifth of the levels and it often mistook the change from one guest to another: 29 levels were 24% of the gap off on average, and mostly too high. The tests of the method as it's run here weren't blind: the calculation, and our rules for which values count, were refined after results on those cases had been seen, though nothing was fitted to them. With earlier builds and no larger supercell, a blind test missed our pass mark on 15 acceptors, whose depths were 0.20 eV from measured ones on average (75% of the mean depth), and mostly too large. Formation energies were checked only for 8 interstitial 3d metals in Si, and were 0.43 eV (16%) from measured ones on average, and mostly too low.", "formation_energies": "They are VASP's, all raised by 0.01 eV, which is our DFT code's difference from it on single points at a charge of −1, each with its own elements. That is because VASP's PAW files here are lighter."}, "values": {"host_band_gap_in_HSE06_eV": 1.06, "stable_charges": [1, -1], "further_charges_may_be_stable": true, "transition_levels": [{"charges": "+1/-1", "above_valence_band_eV": 0.04, "below_conduction_band_eV": 1.02}], "formation_energy_with_fermi_level_at_valence_band_top_eV": {"+1": 1.1, "-1": 1.18}, "formation_energy_with_fermi_level_in_mid_gap_eV": 0.65, "growth_for_these_energies": {"favours_the_defect": "most", "chemical_potentials_from_elements_at_0_K_eV": {"Be": -1.88, "As": -0.31}, "in_equilibrium_with": ["elemental Se", "solid BeSe from the Materials Project"]}}, "bader_charges": {"method": "Bader's partition of r²SCAN+rVV10's density in our DFT code, on VASP's structures and spins, in units of e. They are usually much smaller than formal charges.", "by_the_cell's_charge": {"+1": {"guest": 1.63, "atom_that_it_replaces": 0.66, "nearest_neighbours": [{"element": "Se", "count": 4, "mean_charge": -0.63, "in_the_perfect_crystal": -0.4}]}, "−1": {"guest": 1.63, "atom_that_it_replaces": 0.66, "nearest_neighbours": [{"element": "Se", "count": 4, "mean_charge": -0.71, "in_the_perfect_crystal": -0.39}]}}}, "second_code": {"method": "Our DFT code repeated the stable states in r²SCAN+rVV10 as single points on VASP's structures and spins, with its own PAW files and its own energies of the elements. It then searched each for a lower electronic state, with the spin free and the atoms held. The structures, the band edges, any change in a larger supercell and any hydrogen-like estimate are taken from the first calculation, so those aren't checked.", "levels_above_valence_band": {"(+1/−1)": {"VASP_eV": 0.04, "dft_eV": 0.05, "difference_as_percent_of_the_gap": 1.0}}, "formation_energy_from_the_elements_in_mid_gap": {"VASP_eV": -0.93, "dft_eV": -0.93, "difference_as_percent": 0.5}, "search_by_charge": {"+1": "It found no state more than 0.05 eV lower.", "−1": "It found no state more than 0.05 eV lower."}}}, "HSE06": {"method": {"name": "HSE06 supercell at one k-point, with the atoms relaxed from where r²SCAN+rVV10 left them after a search in PBEsol, and also from where the other hybrid did, and corrected for its size, with r²SCAN+rVV10's changes of energy in a larger supercell of 100 atoms at four k-points", "program": "Our DFT code, after the semilocal runs in VASP 6.6.1, with our own scripts for the search, the relaxations and the size correction", "known_error": "As it's run here, 22 levels of single acceptors were 0.12 eV from measured ones on average, or 29% of their mean depth. It gave no value for 2 more, which may be the harder ones. For impurities of all sorts it missed our pass mark in Ge, since it lacked over a fifth of the levels and it often mistook the change from one guest to another: 30 levels were 24% of the gap off on average, and mostly too high. The tests of the method as it's run here weren't blind: the calculation, and our rules for which values count, were refined after results on those cases had been seen, though nothing was fitted to them."}, "values": {"host_band_gap_eV": 1.02, "stable_charges": [1, -1], "transition_levels": [{"charges": "+1/-1", "above_valence_band_eV": 0.21, "below_conduction_band_eV": 0.81}]}}, "DD-RSH-CAM": {"method": {"name": "DD-RSH-CAM supercell at one k-point, with the atoms relaxed from where r²SCAN+rVV10 left them after a search in PBEsol, and also from where the other hybrid did, and corrected for its size, with r²SCAN+rVV10's changes of energy in a larger supercell of 100 atoms at four k-points", "program": "Our DFT code, after the semilocal runs in VASP 6.6.1, with our own scripts for the search, the relaxations and the size correction", "known_error": "As it's run here, 20 levels of single acceptors were 0.53 eV from measured ones on average, or 122% of their mean depth, and mostly too deep. We count that as a miss. It gave no value for 4 more, which may be the harder ones. For impurities of all sorts it missed our pass mark in Ge, since it lacked over a fifth of the levels and it often mistook the change from one guest to another: 30 levels were 23% of the gap off on average, and mostly too high. The tests of the method as it's run here weren't blind: the calculation, and our rules for which values count, were refined after results on those cases had been seen, though nothing was fitted to them."}, "values": {"host_band_gap_eV": 0.94, "stable_charges": [1, -1], "transition_levels": [{"charges": "+1/-1", "above_valence_band_eV": 0.1, "below_conduction_band_eV": 0.83}]}}}, "agreement": "The functionals r²SCAN+rVV10, HSE06 and DD-RSH-CAM agree that this defect can turn positive (a donor level) or negative (an acceptor level), and that it is stable at a charge of +1 and −1. A level counts here however deep it is, and needn't dope the crystal. Further charges may be stable in r²SCAN+rVV10. The one level that can be compared is (+1/−1): r²SCAN+rVV10, HSE06 and DD-RSH-CAM put it 4%, 21% and 11% of the way up their gaps, and differ by 17% of the gap. These results aren't independent: the hybrids start from r²SCAN+rVV10's structures and spins, or from each other's, and try no other charge, and r²SCAN+rVV10 takes HSE06's band edges.", "formation_energy_from_the_elements_in_mid_gap": {"about": "The guest comes from its element at 0 K, and any atom that it replaces returns to its own, so no compound limits their chemical potentials. The Fermi level is in the middle of HSE06's gap, and each method has its own lowest charge there. The elements have r²SCAN's structures and magnetic orders in each method, but for weak moments and moves worth under 0.05 eV, and any change that r²SCAN found in a larger supercell is added in each. Unless it's noted otherwise, the r²SCAN and rev-vdW-DF2 values are VASP's, shifted by our DFT code's difference from it on single points in r²SCAN. The HSE06 value comes from the same code and supercells as its levels, with no dispersion forces. The rev-vdW-DF2 value comes from single points in VASP on r²SCAN's structures and spins, at each charge within 0.5 eV of the lowest in r²SCAN. HSE06's and rev-vdW-DF2's formation energies haven't been checked against measurements.", "r²SCAN+rVV10": {"program": "VASP, shifted towards our DFT code", "charge": -1, "energy_eV": -0.93}, "HSE06": {"program": "our DFT code", "charge": -1, "energy_eV": -1.13, "by_charge_with_fermi_level_at_valence_band_top_eV": {"+1": -1.04, "−1": -0.62}}, "rev-vdW-DF2": {"program": "VASP, shifted towards our DFT code", "charge": -1, "energy_eV": -0.65}, "agreement": {"on_the_sign": "they agree", "spread_eV": 0.48, "spread_as_percent_of_the_mean_size": 53}}, "explaining_quantities": {"about": "These are for the first supercell, and the charges that came out stable, except those whose energy is only an estimate. Each functional relaxes from the last one's structure, and stops once it's predicted to gain under 8 meV more (16 in r²SCAN, after its first step), so distances may be a few hundredths of an Å off its own minimum, or still the last one's. One k-point can split bonds that should be equal, by as much as 6% for a soft centre in a narrow gap, and so a splitting of that size doesn't show a real distortion. A guest's move off its site may be false too. Orbitals are Kohn–Sham ones at the supercell's one k-point, which misses the band edges, and count from that functional's own valence-band top with no correction for the cell's charge, so they aren't transition levels. The nearest atoms needn't all be bonded.", "host_band_edges_on_r²SCAN+rVV10's_structure_with_the_mean_potentials_aligned": {"r²SCAN+rVV10": {"valence_band_top_eV": 0.0, "conduction_band_bottom_eV": 0.74}, "HSE06": {"valence_band_top_eV": -0.15, "conduction_band_bottom_eV": 0.91}}, "host_static_permittivity_in_r²SCAN_principal_values": [13.2, 77.5, 100.7], "r²SCAN+rVV10": {"moments_and_shares": "within VASP's atomic spheres", "nearest_atoms_of_the_replaced_atom_Å": {"Se": [2.53, 2.61, 2.61, 2.76, 2.76, 2.83]}, "by_charge": {"+1": {"nearest_atoms_Å": {"Se": [2.21, 2.24, 2.24, 2.25], "As": [3.09, 3.19]}, "guest_off_its_site_Å": 0.66, "largest_move_of_a_host_atom_Å": 1.47, "the_cell's_moment_μB": 0, "highest_filled_orbital": {"eV": -0.16, "percent_on_the_guest": 0}, "lowest_empty_orbital": {"eV": 0.77, "percent_on_the_guest": 0}}, "-1": {"nearest_atoms_Å": {"Se": [2.25, 2.25, 2.25, 2.28], "As": [3.21, 3.21]}, "guest_off_its_site_Å": 0.7, "largest_move_of_a_host_atom_Å": 0.62, "the_cell's_moment_μB": 0, "highest_filled_orbital": {"eV": -0.22, "percent_on_the_guest": 0}, "lowest_empty_orbital": {"eV": 1.11, "percent_on_the_guest": 0}}}}, "HSE06": {"moments_and_shares": "Hirshfeld's and Voronoi's, in our DFT code", "nearest_atoms_of_the_replaced_atom_Å": {"Se": [2.51, 2.6, 2.6, 2.76, 2.76, 2.83]}, "by_charge": {"+1": {"nearest_atoms_Å": {"Se": [2.18, 2.23, 2.23, 2.24], "As": [3.09, 3.17]}, "guest_off_its_site_Å": 0.68, "largest_move_of_a_host_atom_Å": 1.57, "the_cell's_moment_μB": 0, "highest_filled_orbital": {"eV": -0.21, "percent_on_the_guest": 0}, "lowest_empty_orbital": {"eV": 1.32, "percent_on_the_guest": 1}}, "-1": {"nearest_atoms_Å": {"Se": [2.23, 2.24, 2.24, 2.26], "As": [3.18, 3.19]}, "guest_off_its_site_Å": 0.65, "largest_move_of_a_host_atom_Å": 0.7, "the_cell's_moment_μB": 0, "highest_filled_orbital": {"eV": -0.26, "percent_on_the_guest": 1}, "lowest_empty_orbital": {"eV": 1.47, "percent_on_the_guest": 0}}}}, "DD-RSH-CAM": {"moments_and_shares": "Hirshfeld's and Voronoi's, in our DFT code", "nearest_atoms_of_the_replaced_atom_Å": {"Se": [2.52, 2.6, 2.6, 2.76, 2.76, 2.82]}, "by_charge": {"+1": {"nearest_atoms_Å": {"Se": [2.17, 2.23, 2.23, 2.25], "As": [3.1, 3.17]}, "guest_off_its_site_Å": 0.67, "largest_move_of_a_host_atom_Å": 1.56, "the_cell's_moment_μB": 0, "highest_filled_orbital": {"eV": -0.2, "percent_on_the_guest": 0}, "lowest_empty_orbital": {"eV": 1.17, "percent_on_the_guest": 1}}, "-1": {"nearest_atoms_Å": {"Se": [2.23, 2.25, 2.25, 2.26], "As": [3.19, 3.19]}, "guest_off_its_site_Å": 0.67, "largest_move_of_a_host_atom_Å": 0.71, "the_cell's_moment_μB": 0, "highest_filled_orbital": {"eV": -0.25, "percent_on_the_guest": 1}, "lowest_empty_orbital": {"eV": 1.4, "percent_on_the_guest": 0}}}}}, "structure": {"host": {"relaxed_in": "r²SCAN+rVV10", "relaxed_by": "our DFT code", "cell": {"a": 13.681, "b": 3.733, "c": 9.505, "beta": 94.74}, "sites": [["As", "4i", 0.1153, 0, 0.4327], ["As", "4i", 0.2954, 0, 0.8623], ["Se", "4i", 0.131, 0, 0.966], ["Se", "4i", 0.2728, 0, 0.3345], ["Se", "4i", 0.4666, 0, 0.7111]], "starting_structure": "a measured one from the Crystallography Open Database"}, "defect_in_r²SCAN+rVV10": {"supercell_vectors_Å": [[-0.808, 0.0, 9.471], [6.841, -9.333, 0.016], [6.841, 9.333, 0.016]], "the_16_nearest_atoms_from_the_guest_by_charge_Å": {"+1": [["Se", 1.68, -1.37, -0.4], ["Se", -0.63, 1.16, -1.81], ["Se", 0.98, 1.26, 1.57], ["Se", -1.98, -0.62, 0.87], ["As", -1.31, 1.18, 2.53], ["As", 0.13, 3.18, -0.02], ["Se", 1.14, -2.77, 1.48], ["Se", -1.01, -2.65, -2.05], ["As", 1.37, 1.58, -3.09], ["As", -1.35, -2.47, 2.47], ["Se", -2.19, 3.09, 0.89], ["As", 1.31, -2.64, -2.59], ["Se", 2.53, 3.2, -1.6], ["Se", -0.55, -0.64, 4.41], ["As", -0.12, -4.62, -0.06], ["As", -1.98, -0.63, -4.16]], "-1": [["Se", 0.56, -1.9, 1.07], ["Se", 0.55, 1.9, 1.07], ["Se", -2.24, 0.0, 0.2], ["Se", 1.44, 0.0, -1.77], ["As", -1.77, -1.82, 1.95], ["As", -1.77, 1.82, 1.96], ["Se", -1.4, -1.94, -2.61], ["Se", -1.4, 1.94, -2.61], ["As", -0.43, 3.81, -0.55], ["As", -0.43, -3.81, -0.55], ["As", 0.86, -1.87, -3.38], ["As", 0.86, 1.88, -3.38], ["Se", -1.07, 0.0, 3.92], ["Se", 2.39, 0.0, 3.35], ["Se", 4.08, 1.86, 0.41], ["Se", 4.08, -1.87, 0.41]]}}}, "notes": {"on all the methods": ["Charges from +1 to −1 were calculated, in a supercell of 50 atoms whose images lie 9.5 Å apart. There, at one mean-value k-point, away from Γ, VASP relaxed 57 defect structures with PBEsol, and then, with r²SCAN+rVV10, the best at each charge that the defect held. A relaxation stops, often at its first step in the second functional, once it is predicted to gain under 4 meV more in the first or 8 meV in the second (16 after its first step), and that gain is counted. One that runs out of steps may have up to 50 meV left. The size correction (after Kumagai and Oba) uses a static permittivity of 13 to 101 by axis. Of the structures in PBEsol, 24 began from random distortions on the reported site, at charges of +1 and −1, and twelve of these came to no usable end. Where PBEsol left other forms near the best there, the lowest few were relaxed in r²SCAN+rVV10 too. Last, one in PBEsol began from the best structure of a nearby charge. That stage found no clearly lower state that is counted. Since the first supercell's size can decide between close structures, two more of them, at a charge of −1, were relaxed in r²SCAN+rVV10 in a larger one too. No clearly lower state came of that. Each of two sites of As had its own search through the charges. The numbers here are for the site As2, on which the defect costs least in r²SCAN+rVV10, to within 0.05 eV, at a charge of −1.", "The levels on the other site are only for information, and are from r²SCAN+rVV10's energies in the first supercell, counted from HSE06's valence-band top. On As1 it costs 0.44 eV more in mid-gap, and has (0/−1) shallow, under 0.01 eV from the valence-band top by a hydrogen-like model.", "This Be has no valence electron left to give once the defect's charge is −1, so at +1 the further holes are on the host's atoms.", "Only the nearest neighbours are listed, so longer bonds may be left out.", "An element's sites are numbered in the order in which the structure lists them.", "Every value leaves out spin–orbit coupling, which in r²SCAN+rVV10 hardly changes the host's gap.", "The host was relaxed with its symmetry kept. On a coarser k-mesh that both codes took, VASP's gap with the supercell's PAW files differs from our DFT code's in HSE06 by −0.013 eV (−1.2%), and in DD-RSH-CAM by +0.009 eV (+0.9%).", "DD-RSH-CAM's share of exact exchange comes from the electronic permittivity in r²SCAN, and wasn't made self-consistent. Fitted to the screening in the random-phase approximation on r²SCAN's bands, its inverse range is 1.22 Å⁻¹.", "The search can still miss a lower structure. In 91 settled defects of a random sample, twelve further random starting structures at each charge that they held lowered the least energy at some Fermi level by over 0.1 eV in 11, in r²SCAN's first supercell. The median of those falls was 0.4 eV (17% of the gap), and the largest 1.9 eV. Counting unstable charges too, 27 of 424 states fell by over 0.1 eV. This record's values include no such further random structures.", "To scale any error here, 0.1 eV is 9.4% of this crystal's gap in HSE06. The tests and other runs of ours that the methods' notes cite mostly used earlier builds of the programs."], "on r²SCAN+rVV10": ["Aligned by the mean electrostatic potential, HSE06's valence-band top lies 0.15 eV below r²SCAN+rVV10's, and its conduction-band bottom 0.17 eV above r²SCAN+rVV10's, whose gap is 0.74 eV with the supercell's settings. Unless it is said below, a deep level stays put while those edges move, so its depth changes by that edge's shift.", "With r²SCAN+rVV10, VASP also relaxed the states that are stable or nearly so in a larger supercell, of 100 atoms whose images lie 13.7 Å apart, and corrected them likewise. That changed their energies by +0.24 eV at +1 and +0.37 eV at −1. In that cell they and the perfect crystal were last relaxed with four k-points in place of one, which by itself changed their energies by up to 0.02 eV. The results include those changes, while the structures are the first cell's. Any other charge takes the change of the nearest one that was repeated. Counting from the valence-band top, the first cell alone gave (0/−1) shallow, under 0.01 eV from the valence-band top by a hydrogen-like model. A still larger cell might move the formation energy by up to as much again, either way.", "The level (+1/−1) takes more than one electron at once, but there the charge 0 lies 0.04 eV higher by a hydrogen-like estimate, so near that a negative U isn't shown.", "At a charge of −1, it has 4 Se at 2.25 to 2.28 Å, where As had 6 Se at 2.53 to 2.85 Å (of which 2 Se are now 3.54 Å away), and lies 0.7 Å off the site. At a charge of +1, it has 4 Se at 2.21 to 2.25 Å, where As had 6 Se at 2.53 to 2.85 Å (of which 2 Se are now 3.34 to 3.50 Å away), and lies 0.7 Å off the site, and one Se atom has moved 1.5 Å towards the defect's site, and two Se have formed a bond of 2.40 Å.", "The level (+1/−1) lies so near the valence-band top that the charge +1 may not be stable.", "The chemical potentials rest on energies at 0 K in r²SCAN+rVV10, by our DFT code, of the elements, the host and any competing phases, each relaxed within its symmetry and searched for lower magnetic states in small cells. Those phases were picked from lists of known and predicted crystals by earlier calculations and learned potentials' estimates, so one may have been missed. Unmeasured cells that seem to be only the host with a little of the guest weren't counted."], "on HSE06": ["Our DFT code then relaxed the perfect cell and three of the defect's structures in HSE06, on the same lattice but without dispersion forces. The perfect cell's atoms moved by up to 0.03 Å, which gained 0.09 eV, and the defect's structures were given the same moves beforehand. The valence-band top and the gap of 1.02 eV are HSE06's by our DFT code for the crystal's own cell, whose atoms were relaxed likewise, but on a k-mesh and with its symmetry kept. That narrowed the gap by 0.04 eV.", "At each structure's end our DFT code searched for a lower electronic state, with the net spin free. The atoms were held in that search, so it can miss a state that is lower only once they have moved. For the states that count it found none more than 0.03 eV lower.", "At a charge of +1 the defect was also relaxed from the structure and spin that it has in DD-RSH-CAM, which gave no clearly lower state that it holds tightly.", "With r²SCAN+rVV10, VASP also relaxed the states that are stable or nearly so in a larger supercell, of 100 atoms whose images lie 13.7 Å apart, and corrected them likewise. That changed their energies by +0.24 eV at +1 and +0.37 eV at −1. In that cell they and the perfect crystal were last relaxed with four k-points in place of one, which by itself changed their energies by up to 0.02 eV. HSE06 wasn't run in that cell, and its energies at those charges are given the same changes. Any other charge takes the change of the nearest one that was repeated.", "As the Fermi level rises through the gap, the defect's charge goes from +1 to −1. (+1/−1) lies 0.21 eV above the valence-band top and 0.81 eV below the conduction-band bottom. It takes more than one electron at once (negative U), and there the charge 0 lies 0.20 eV higher by a hydrogen-like estimate.", "Counting from the valence-band top, the study from r²SCAN+rVV10's energies, in HSE06's gap of 1.06 eV on r²SCAN's structure, has (+1/−1) at 0.04 eV.", "At a charge of −1, it has 4 Se at 2.24 Å, where As had 6 Se at 2.51 to 2.85 Å (of which 2 Se are now 3.56 Å away), and lies 0.7 Å off the site, and one Se atom has moved 0.7 Å towards the defect's site. At a charge of +1, it has 4 Se at 2.18 to 2.24 Å, where As had 6 Se at 2.51 to 2.85 Å (of which 2 Se are now 3.32 to 3.50 Å away), and lies 0.7 Å off the site, and one Se atom has moved 1.6 Å towards the defect's site, and two Se have formed a bond of 2.37 Å.", "The defect's own relaxation in HSE06 gained 0.15 eV at +1 and 0.11 eV at −1."], "on DD-RSH-CAM": ["Our DFT code then relaxed the perfect cell and three of the defect's structures in DD-RSH-CAM, on the same lattice but without dispersion forces. The perfect cell's atoms moved by up to 0.02 Å, which gained 0.05 eV, and the defect's structures were given the same moves beforehand. The valence-band top and the gap of 0.94 eV are DD-RSH-CAM's by our DFT code for the crystal's own cell, whose atoms were relaxed likewise, but on a k-mesh and with its symmetry kept. That narrowed the gap by 0.02 eV. DD-RSH-CAM's share of exact exchange falls from 100% at short range to 6% at long range, which is the inverse of the crystal's electronic permittivity, and is half way between at 0.4 Å.", "At each structure's end our DFT code searched for a lower electronic state, with the net spin free. The atoms were held in that search, so it can miss a state that is lower only once they have moved. For the states that count it found none more than 0.03 eV lower.", "At a charge of +1 the defect was also relaxed from the structure and spin that it has in HSE06, which gave the state that counts, whose gain on relaxing is from there.", "With r²SCAN+rVV10, VASP also relaxed the states that are stable or nearly so in a larger supercell, of 100 atoms whose images lie 13.7 Å apart, and corrected them likewise. That changed their energies by +0.24 eV at +1 and +0.37 eV at −1. In that cell they and the perfect crystal were last relaxed with four k-points in place of one, which by itself changed their energies by up to 0.02 eV. DD-RSH-CAM wasn't run in that cell, and its energies at those charges are given the same changes. Any other charge takes the change of the nearest one that was repeated.", "As the Fermi level rises through the gap, the defect's charge goes from +1 to −1. (+1/−1) lies 0.10 eV above the valence-band top and 0.83 eV below the conduction-band bottom. It takes more than one electron at once (negative U), and there the charge 0 lies 0.10 eV higher by a hydrogen-like estimate.", "Counting from the valence-band top, the study from r²SCAN+rVV10's energies, in HSE06's gap of 1.1 eV, has (+1/−1) at 0.04 eV. That puts (+1/−1) 1.02 eV below HSE06's conduction-band bottom.", "At a charge of −1, it has 4 Se at 2.25 Å, where As had 6 Se at 2.52 to 2.84 Å (of which 2 Se are now 3.57 Å away), and lies 0.7 Å off the site, and one Se atom has moved 0.7 Å towards the defect's site. At a charge of +1, it has 4 Se at 2.17 to 2.25 Å, where As had 6 Se at 2.52 to 2.84 Å (of which 2 Se are now 3.31 to 3.48 Å away), and lies 0.7 Å off the site, and one Se atom has moved 1.6 Å towards the defect's site, and two Se have formed a bond of 2.38 Å.", "The defect's own relaxation in DD-RSH-CAM gained 0.01 eV at +1 and 0.07 eV at −1.", "The level (+1/−1) lies so near the valence-band top that the charge +1 may not be stable."]}, "run_times": ["HSE06 single point, with a search for lower states, in our DFT code (50 atoms): 231 s on 8 vCPUs (AMD EPYC).", "HSE06 relaxation, with a search for lower states, in our DFT code, 5 runs (50 atoms): 121 to 478 s each on 8 vCPUs (AMD EPYC, Intel Xeon).", "HSE06 band edges of the host in our DFT code (10 atoms): 22 s on 16 vCPUs (AMD EPYC).", "HSE06 relaxation of the host's own cell in our DFT code (10 atoms): 69 s on 8 vCPUs (AMD EPYC).", "HSE06 band edges of the host in our DFT code (10 atoms): 39 s on 8 vCPUs (AMD EPYC).", "DD-RSH-CAM single point, with a search for lower states, in our DFT code (50 atoms): 186 s on 8 vCPUs (AMD EPYC).", "DD-RSH-CAM relaxation, with a search for lower states, in our DFT code, 4 runs (50 atoms): 165 to 1,366 s each on 8 vCPUs (AMD EPYC, Intel Xeon).", "DD-RSH-CAM band edges of the host in our DFT code (10 atoms): 30 s on 16 vCPUs (AMD EPYC).", "DD-RSH-CAM relaxation of the host's own cell in our DFT code (10 atoms): 66 s on 8 vCPUs (AMD EPYC).", "DD-RSH-CAM band edges of the host in our DFT code (10 atoms): 181 s on 8 vCPUs (Intel Xeon).", "HSE06 single point of a reference in our DFT code, 2 runs (2 atoms): 12 to 28 s each on 8 vCPUs (AMD EPYC).", "r²SCAN+rVV10 single point, with a search for lower states, in our DFT code, 3 runs (50 atoms): 43 to 172 s each on 8 vCPUs (AMD EPYC, Intel Xeon).", "r²SCAN+rVV10 single point of a reference in our DFT code, 2 runs (2 atoms): 4 to 7 s each on 8 vCPUs (AMD EPYC, Intel Xeon)."]}